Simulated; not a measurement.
{"formula": "Ge3N4", "space_group": "P31c", "property": "point defect", "of": {"defect": "C on N's site", "site": ["N", "2a", 0, 0, 0.2972]}, "method": {"name": "r²SCAN supercell at one k-point, searched from several starting structures in PBEsol, corrected for its size, and set against HSE06's band edges", "program": "VASP 6.6.1, with our DFT code for the band edges and the permittivity, and pydefect 0.10.1 for the correction", "known_error": "Twenty-four acceptors' levels were 0.26 eV from measured ones on average, and mostly too deep; formation energies were 0.5 eV off for Schottky and Frenkel pairs, nearly all in halides, and a like calculation of neutral oxygen vacancies was 0.8 eV off."}, "notes": ["The remaining notes are on the crystal's structure and ground state.", "The gap in r²SCAN is typically 20 to 30% too narrow, by our tests."], "caution": "Some of these results are doubtful; see the notes after them.", "values": {"host_band_gap_eV": 3.8, "stable_charges": [1, 0, -1], "transition_levels": [{"charges": "+1/0", "above_valence_band_eV": 1.69, "below_conduction_band_eV": 2.1}, {"charges": "0/-1", "above_valence_band_eV": 2.27, "below_conduction_band_eV": 1.53}], "formation_energy_with_fermi_level_at_valence_band_top_eV": {"+1": 0.48, "0": 2.17, "-1": 4.44}, "formation_energy_with_fermi_level_in_mid_gap_eV": 2.17, "growth_for_these_energies": {"chemical_potentials_from_elements_at_0_K_eV": {"C": 0.0, "N": -0.29}, "in_equilibrium_with": ["elemental C", "elemental Ge"]}, "unpaired_electrons": {"+1": 0, "0": 1, "-1": 0}, "capture_of_a_carrier": {"charge_before": -1, "captures": "hole", "zero_phonon_line_eV": 2.27, "relaxation_energy_eV": 0.72, "mean_phonon_energy_meV": 59, "huang_rhys_factor": 12.1, "classical_barrier_to_nonradiative_capture_eV": 0.84, "emission_peak_if_radiative_eV": 1.55, "emission_width_at_300_K_eV": 0.54}}, "structure": {"cell": {"a": 8.215, "c": 5.94}, "sites": [["Ge", "6c", 0.0823, 0.5115, 0], ["Ge", "6c", 0.0859, 0.8326, 0.2963], ["N", "2a", 0, 0, 0.2972], ["N", "2b", "1/3", "2/3", 0.9391], ["N", "6c", 0.0032, 0.6835, 0.0428], ["N", "6c", 0.0447, 0.3884, 0.2722]], "relaxed_in": "r²SCAN", "starting_structure": "a calculated one from the Materials Project"}, "ground_state": {"method": "r²SCAN", "program": "our DFT code", "energy_above_hull_meV_per_atom": 0, "magnetic_order": "none"}, "notes_on_the_results": {"notes": ["Charges from +1 to −1 were calculated, in a supercell of 84 atoms whose images lie 10.1 Å apart. There, at one mean-value k-point, away from Γ, VASP relaxed eleven defect structures with PBEsol, and then, with r²SCAN, the best at each charge that the defect held. A relaxation stops, often at its first step in the second functional, once it is predicted to gain under 4 meV more in the first or 8 meV in the second, and that gain is counted. One that runs out of steps may have up to 50 meV left. The size correction (after Kumagai and Oba) uses a static permittivity of 9.1 to 9.2 by axis. Of three sites it is on the one that is lowest at a charge of −1, by 0.04 and 0.10 eV in PBEsol. Its other charges were started only there, and on another site its levels may differ. Of the four sites that N has, only three were calculated.", "Aligned by the mean electrostatic potential, HSE06's valence-band top lies 0.63 eV below r²SCAN's, and its conduction-band bottom 0.32 eV above r²SCAN's, whose gap is 2.84 eV with the supercell's settings. Unless it is said below, a deep level stays put while those edges move, so its depth changes by that edge's shift.", "At a charge of −1, it has 3 Ge at 1.83 Å, where N had 3 Ge at 1.83 Å. At a charge of 0, with one unpaired electron and 62% of the atoms' spin on one C, it has 3 Ge at 1.88 Å, where N had 3 Ge at 1.83 Å. At a charge of +1, it has 1 N at 1.54 Å and 3 Ge at 2.00 Å, where N had 3 Ge at 1.83 Å, and lies 0.7 Å off the site, and one N atom has moved 0.7 Å towards the defect's site.", "By these energies the crystal can't form from N₂ at 1000 K and 1 bar (−1.03 eV for N), so the growth that needs the least of that gas is taken, whether or not it is the best.", "At a charge of −1 the defect can capture a hole from the valence-band top, which frees 2.27 eV. The atoms then move, by 1.7 amu^½ Å in mass-weighted distance, and give 0.72 eV to phonons, so the emission peaks at 1.55 eV. Of that relaxation, 0.18 eV is the correction for the cell's size, mostly for the ions' polarisation beyond it. The motion and its forces are only those within the cell. By the forces that set off that motion, the phonons' mean energy is 59 meV, and so the Huang–Rhys factor is 12. That makes the band 0.48 eV wide at half its height in the cold, and 0.54 eV at 300 K. The two states' parabolas cross 0.84 eV up, which is the classical barrier to capture without light. Any error in HSE06's gap passes into these energies. Stiff modes rule the phonons' mean energy, so the Huang–Rhys factor is a lower bound. The hole is taken from its band's edge, though by this method it first traps itself in this crystal, by perhaps 0.27 eV, which would lower the zero-phonon line by as much. In our tests in GaN, this method's emission peaks were 0.15 to 0.9 eV too low.", "Only the nearest neighbours are listed, so longer bonds may be left out. HSE06 often makes so wide a gap too narrow, by a few tenths of an eV or, in the widest, by over 2 eV, so levels may lie further from one edge or both than is given, and one just inside the true gap may be missed. The edges' error also passes into the formation energies of charged states, and of those with a shallow or localised carrier."]}, "run_times": {"this_property": ["Our DFT code, r²SCAN single point (28 atoms, 36 k-points): 20 s on 4 vCPUs (AMD EPYC).", "Our DFT code, HSE06 single point with band energies (28 atoms, 36 k-points, bands at 1 k-point): 1.8 min on 16 vCPUs (AMD EPYC).", "Our DFT code, r²SCAN single point with band energies (28 atoms, 80 k-points, bands at 4 k-points): 23 s on 4 vCPUs (AMD EPYC).", "Our DFT code, r²SCAN DFPT Γ-point phonons, permittivity and Born charges with their ground state (28 atoms, 80 k-points, further k-points of its own for the field's response): 2.8 min on 16 vCPUs (AMD EPYC).", "pydefect, finite-size charge corrections, 11 runs: 2 to 3 s each on 4 vCPUs (AMD EPYC), summing to 28 s.", "Its runs, timed or not, include those on the perfect crystal, and any on an element, but not those behind its hull of competing phases."]}}